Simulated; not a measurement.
{"material": "Be₅Au on 6H-SiC(000-1)", "family": "contacts to silicon carbide", "design": {"semiconductor": "6H-SiC", "face": "(000-1)", "contact": "Be5Au"}, "name": "Be₅Au on 6H-SiC(000-1)", "semiconductor": "6H-SiC", "semiconductor_face": "(000-1)", "contact": "Be5Au", "contact_structure": "relaxed from COD 1510596", "contact_space_group": "F-43m", "spin": "none, so any magnetic order is left out", "terminating_element": null, "segregated_element": null, "method": "Periodic cells of alternating semiconductor and contact, each with two interfaces and its own orientation of the contact, which takes the strain. The learned potential PET-MAD chose each cell's endings and arrangement. Our DFT code then relaxed all but the semiconductor's middle in r²SCAN (PAW, 480 eV). A barrier joins r²SCAN's Fermi level to the bulk's HSE06 band edges through the electrostatic potential in that middle, with spin–orbit coupling in the valence edge. It is the named face's, and the interface energy is the mean of that face's and the opposite one's. The interface energy is against the bulk semiconductor and the strained contact, whose strain energy is the learned potential's, at the chemical potentials given, which are in the middle of any range that is left free, and against the pure element for any added atoms. That with no reservoir has each cell at the potentials that favour it least, of those that the two crystals allow. A relaxation has settled once its forces are under 0.12 eV/Å and the next step promises under 0.03 eV, or once they are under 0.35 eV/Å and two steps have gained under 0.03 eV.", "check_against_measurements": {"summary": "This method failed its comparison with measurements on such contacts. Against 8 published barriers of cleanly laid or reacted contacts on bare 6H-SiC, it was 0.39 eV off (root mean square), and 0.18 eV too high on average. Seven more, on oxygen-covered 3C-SiC, were 0.71 eV too low. Over all 15, the difference between two contacts was 0.51 eV off, which is worse than the 0.41 eV of predicting none, and had the right sign in only 12 of 23 pairs that differ by 0.2 eV or more. Most compounds, and interface energies, are unchecked. The calculated gaps are 0.11 to 0.14 eV under the measured ones in Hara's thesis (Kyoto University). So these values are this method's, and aren't known to be a real contact's.", "properties": {}}, "notes": ["with one cell, the barrier is that of the arrangement found, and another search could give a different one", "on this polar face the barrier is rough, as the potential's slope in the semiconductor's middle is followed in a straight line to the face", "every interface is clean and at 0 K; the search lets the outer 3 to 4 Å of each crystal mix, which for a reactive metal can take up most or all of the contact, as that may be only 11 Å thick", "the search is short and can miss the lowest arrangement, and the barriers have no image lowering or band bending", "the k-mesh is shifted to leave out the zone's centre, so states at a band's very edge aren't sampled; a negative barrier means that the Fermi level lies in the band, and its size is rough", "VASP supplied the band edges' small steps from the k-mesh to the true extrema, and the spin–orbit shift", "the search could add or remove outer atoms, so the element that meets the contact needn't be the one that usually ends this face"], "electron_barrier_eV": 1.6, "hole_barrier_eV": 1.31, "hse06_band_gap_eV": 2.91, "interface_energy_J_per_m2": 1.4, "interface_energy_with_no_reservoir_J_per_m2": 1.43, "values_are": "means over the cells", "cells_without_a_result": 0, "barrier_standard_error_eV": 0.27, "barrier_standard_error_is": "from the 0.27 eV by which such a contact's cells usually scatter", "chemical_potentials_against_the_elements_eV": {"Si": -0.36, "C": -0.36, "Be": -0.05, "Au": -0.27}, "cells": [{"contact_face": "(111)", "contact_strains_percent": [-5.6, -5.6], "area_angstrom2": 57.4, "formula": "C63Au16Be75Si63", "electron_barrier_eV": 1.6, "hole_barrier_eV": 1.31, "interface_energy_J_per_m2": 1.4, "rough_electron_barrier_at_the_opposite_face_eV": 1.07, "k_mesh": [4, 4, 1], "largest_force_eV_per_angstrom": 0.057, "relaxation_settled": true, "thickest_mixed_layer_angstrom": 0.0, "contact_atoms": 91, "contact_atoms_over_3.6_angstrom_from_the_semiconductors": 71, "structure_from_the_learned_potential": {"lattice_angstrom": [[6.153, 5.329, 0.0], [-7.692, 2.664, 0.0], [-3.908, 1.164, 37.706]], "species": ["Be", "Be", "Be", "Be", "Be", "Be", "Be", "Be", "Be", "Be", "Be", "Be", "Be", "Be", "Be", "Be", "Be", "Be", "Be", "Be", "Au", "Au", "Au", "Au", "Si", "Si", "Si", "Si", "Si", "Si", "Si", "C", "C", "C", "C", "C", "C", "C", "Si", "Si", "Si", "Si", "Si", "Si", "Si", "C", "C", "C", "C", "C", "C", "C", "Si", "Si", "Si", "Si", "Si", "Si", "Si", "C", "C", "C", "C", "C", "C", "C", "Si", "Si", "Si", "Si", "Si", "Si", "Si", "C", "C", "C", "C", "C", "C", "C", "Si", "Si", "Si", "Si", "Si", "Si", "Si", "C", "C", "C", "C", "C", "C", "C", "Si", "Si", "Si", "Si", "Si", "Si", "Si", "C", "C", "C", "C", "C", "C", "C", "Si", "Si", "Si", "Si", "Si", "Si", "Si", "C", "C", "C", "C", "C", "C", "C", "Si", "Si", "Si", "Si", "Si", "Si", "Si", "C", "C", "C", "C", "C", "C", "C", "Si", "Si", "Si", "Si", "Si", "Si", "Si", "C", "C", "C", "C", "C", "C", "C", "Be", "Be", "Be", "Be", "Be", "Be", "Be", "Be", "Be", "Be", "Be", "Be", "Be", "Au", "Be", "Be", "Au", "Au", "Au", "Be", "Be", "Be", "Be", "Be", "Be", "Be", "Be", "Be", "Be", "Be", "Be", "Be", "Be", "Be", "Be", "Be", "Be", "Be", "Be", "Au", "Au", "Au", "Au", "Be", "Be", "Be", "Be", "Be", "Be", "Be", "Be", "Be", "Be", "Be", "Be", "Be", "Be", "Be", "Be", "Be", "Be", "Be", "Be", "Au", "Au", "Au", "Au"], "cartesian_positions_angstrom": [[-0.763, 3.534, -14.849], [-1.117, 5.563, -14.847], [-2.699, 4.242, -14.848], [-1.504, 7.546, -14.823], [-4.221, 2.914, -14.823], [1.146, 2.878, -14.824], [-4.614, 4.895, -14.813], [-0.372, 1.548, -14.811], [0.406, 6.894, -14.811], [2.332, 6.226, -14.808], [4.239, 5.542, -14.806], [2.694, 4.232, -14.806], [-6.14, 3.557, -13.604], [-2.303, 2.218, -13.511], [-3.064, 6.234, -13.503], [0.792, 4.886, -13.502], [3.089, 5.332, -12.964], [-3.85, 4.067, -12.932], [-0.693, 6.648, -12.93], [-0.037, 2.624, -12.932], [-1.528, 4.444, -12.782], [-0.751, 0.369, -12.632], [2.245, 3.145, -12.633], [-4.534, 1.824, -12.633], [-0.045, 1.737, -10.448], [-4.626, 4.502, -10.448], [0.057, 7.087, -10.452], [-1.538, 4.443, -10.415], [1.585, 4.358, -10.381], [4.665, 4.525, -10.379], [-3.173, 1.779, -10.377], [-6.152, 3.554, -9.829], [0.003, 3.524, -9.794], [-3.104, 3.567, -9.793], [-1.514, 6.236, -9.793], [-1.594, 0.944, -9.723], [3.151, 3.577, -9.723], [1.52, 6.143, -9.723], [-6.153, 3.554, -7.908], [0.002, 3.544, -7.884], [-3.087, 3.559, -7.884], [-1.53, 6.226, -7.884], [-1.557, 0.906, -7.845], [3.101, 3.563, -7.844], [1.534, 6.194, -7.845], [1.548, 2.663, -7.266], [-0.002, 0.011, -7.266], [-4.622, 2.659, -7.266], [-0.008, 5.319, -7.25], [-1.544, 2.679, -7.25], [-3.063, 5.33, -7.249], [3.077, 5.331, -7.22], [-4.616, 2.666, -5.358], [-3.07, 5.328, -5.35], [-1.539, 2.671, -5.351], [-0.003, 5.326, -5.35], [0.003, 0.003, -5.358], [1.54, 2.662, -5.358], [3.078, 5.33, -5.334], [-6.153, 3.553, -4.726], [3.078, 3.549, -4.721], [-3.078, 3.553, -4.722], [-1.537, 6.22, -4.722], [-1.535, 0.891, -4.721], [0.002, 3.551, -4.722], [1.535, 6.219, -4.721], [-6.153, 3.553, -2.831], [3.077, 3.553, -2.831], [-3.077, 3.553, -2.831], [-1.538, 6.217, -2.831], [-1.538, 0.888, -2.831], [0.0, 3.553, -2.831], [1.538, 6.217, -2.831], [0.0, 1.776, -2.204], [1.538, 4.441, -2.204], [-4.615, 4.441, -2.204], [4.615, 4.441, -2.204], [-3.077, 1.776, -2.204], [-1.538, 4.441, -2.204], [0.0, 7.105, -2.204], [0.0, 1.776, -0.317], [1.538, 4.441, -0.317], [-4.615, 4.441, -0.317], [4.615, 4.441, -0.317], [-3.077, 1.776, -0.317], [-1.538, 4.441, -0.317], [0.0, 7.105, -0.317], [-4.615, 2.664, 0.307], [-3.077, 5.329, 0.307], [-1.538, 2.664, 0.307], [0.0, 5.329, 0.307], [0.0, 0.0, 0.307], [1.538, 2.664, 0.307], [3.077, 5.329, 0.307], [-4.615, 2.664, 2.2], [-3.077, 5.329, 2.2], [-1.538, 2.664, 2.2], [0.0, 5.329, 2.2], [0.0, 0.0, 2.2], [1.538, 2.664, 2.2], [3.077, 5.329, 2.2], [0.0, 1.776, 2.831], [1.538, 4.441, 2.831], [-4.615, 4.441, 2.831], [4.615, 4.441, 2.831], [-3.077, 1.776, 2.831], [-1.538, 4.441, 2.831], [0.0, 7.105, 2.831], [-0.001, 1.774, 4.72], [1.54, 4.44, 4.723], [-4.615, 4.441, 4.722], [4.612, 4.437, 4.722], [-3.077, 1.776, 4.719], [-1.536, 4.438, 4.722], [-0.0, 7.104, 4.718], [-6.154, 3.55, 5.343], [3.074, 3.55, 5.358], [-3.078, 3.553, 5.347], [-1.537, 6.216, 5.345], [-1.541, 0.883, 5.344], [0.005, 3.548, 5.349], [1.538, 6.22, 5.345], [-6.154, 3.55, 7.231], [1.539, 6.222, 7.234], [-1.534, 6.215, 7.234], [-1.549, 0.883, 7.235], [-3.075, 3.557, 7.239], [0.009, 3.536, 7.242], [3.07, 3.548, 7.259], [-1.539, 2.657, 7.834], [0.011, 5.325, 7.851], [0.003, 0.001, 7.856], [-3.067, 5.338, 7.86], [3.058, 5.333, 7.875], [-4.624, 2.67, 7.872], [1.541, 2.634, 7.892], [0.02, 5.276, 9.729], [-1.536, 2.647, 9.728], [-0.041, 0.023, 9.741], [-4.582, 2.704, 9.769], [-3.071, 5.34, 9.766], [3.055, 5.325, 9.79], [1.546, 2.626, 9.82], [-3.046, 3.571, 10.325], [0.001, 3.53, 10.327], [-1.552, 0.877, 10.356], [3.07, 3.541, 10.364], [-1.483, 6.233, 10.368], [1.497, 6.271, 10.458], [-6.171, 3.484, 10.533], [-0.02, 7.055, 11.339], [-2.836, 3.352, 11.975], [-0.102, 3.448, 11.991], [-1.901, 6.052, 12.026], [3.156, 3.693, 12.057], [-1.641, 0.874, 12.076], [2.095, 6.296, 12.148], [-6.404, 3.81, 12.382], [-2.482, 2.061, 13.628], [0.834, 4.769, 13.636], [-0.719, 6.648, 13.675], [-3.152, 6.077, 13.69], [3.05, 5.171, 13.711], [-1.526, 4.32, 13.8], [-0.042, 2.409, 13.765], [-3.94, 3.817, 13.822], [2.241, 2.882, 14.174], [-0.804, 0.29, 14.277], [-4.69, 1.638, 14.372], [-3.123, 2.957, 15.648], [0.716, 1.626, 15.656], [-0.06, 5.596, 15.589], [3.801, 4.262, 15.615], [-1.21, 2.303, 15.615], [-5.05, 3.625, 15.668], [1.867, 4.919, 15.632], [-1.976, 6.267, 15.579], [-2.733, 0.956, 15.637], [-6.597, 2.285, 15.664], [0.333, 3.617, 15.58], [-3.499, 4.946, 15.624], [-4.661, 1.614, 16.984], [-0.816, 0.283, 16.953], [-1.584, 4.281, 16.939], [2.26, 2.947, 16.961], [-2.35, 2.065, 17.428], [-6.209, 3.398, 17.439], [0.708, 4.714, 17.421], [-3.121, 6.049, 17.421], [-0.817, 6.501, 17.852], [3.026, 5.165, 17.855], [-3.899, 3.834, 17.87], [-0.05, 2.502, 17.854], [-5.434, 2.5, 19.264], [-1.588, 1.168, 19.26], [-2.354, 5.166, 19.255], [1.489, 3.833, 19.25], [-3.515, 1.837, 19.261], [0.329, 0.505, 19.266], [-0.439, 4.501, 19.254], [3.408, 3.169, 19.252], [1.104, 5.835, 19.256], [4.951, 4.503, 19.255], [-1.969, 3.171, 19.26], [1.872, 1.84, 19.26], [-0.817, 6.497, 20.607], [3.028, 5.158, 20.63], [-3.9, 3.836, 20.63], [-0.043, 2.504, 20.632], [-4.669, 1.611, 21.044], [-0.819, 0.279, 21.044], [-1.588, 4.282, 21.042], [2.256, 2.948, 21.019], [-3.125, 6.051, 21.471], [0.72, 4.724, 21.472], [-6.206, 3.388, 21.475], [-2.359, 2.056, 21.462]]}, "structure_relaxed_in_r2scan": {"lattice_angstrom": [[6.153, 5.329, 0.0], [-7.692, 2.664, 0.0], [-3.884, 1.169, 37.694]], "species": ["Be", "Be", "Be", "Be", "Be", "Be", "Be", "Be", "Be", "Be", "Be", "Be", "Be", "Be", "Be", "Be", "Be", "Be", "Be", "Be", "Au", "Au", "Au", "Au", "Si", "Si", "Si", "Si", "Si", "Si", "Si", "C", "C", "C", "C", "C", "C", "C", "Si", "Si", "Si", "Si", "Si", "Si", "Si", "C", "C", "C", "C", "C", "C", "C", "Si", "Si", "Si", "Si", "Si", "Si", "Si", "C", "C", "C", "C", "C", "C", "C", "Si", "Si", "Si", "Si", "Si", "Si", "Si", "C", "C", "C", "C", "C", "C", "C", "Si", "Si", "Si", "Si", "Si", "Si", "Si", "C", "C", "C", "C", "C", "C", "C", "Si", "Si", "Si", "Si", "Si", "Si", "Si", "C", "C", "C", "C", "C", "C", "C", "Si", "Si", "Si", "Si", "Si", "Si", "Si", "C", "C", "C", "C", "C", "C", "C", "Si", "Si", "Si", "Si", "Si", "Si", "Si", "C", "C", "C", "C", "C", "C", "C", "Si", "Si", "Si", "Si", "Si", "Si", "Si", "C", "C", "C", "C", "C", "C", "C", "Be", "Be", "Be", "Be", "Be", "Be", "Be", "Be", "Be", "Be", "Be", "Be", "Be", "Au", "Be", "Be", "Au", "Au", "Au", "Be", "Be", "Be", "Be", "Be", "Be", "Be", "Be", "Be", "Be", "Be", "Be", "Be", "Be", "Be", "Be", "Be", "Be", "Be", "Be", "Au", "Au", "Au", "Au", "Be", "Be", "Be", "Be", "Be", "Be", "Be", "Be", "Be", "Be", "Be", "Be", "Be", "Be", "Be", "Be", "Be", "Be", "Be", "Be", "Au", "Au", "Au", "Au"], "cartesian_positions_angstrom": [[-0.767, 3.535, -14.832], [-1.123, 5.558, -14.835], [-2.702, 4.234, -14.83], [-1.508, 7.547, -14.808], [-4.23, 2.907, -14.799], [1.144, 2.875, -14.808], [-4.621, 4.896, -14.794], [-0.38, 1.542, -14.79], [0.407, 6.888, -14.802], [2.319, 6.219, -14.774], [4.239, 5.55, -14.768], [2.705, 4.219, -14.773], [-6.138, 3.55, -13.596], [-2.306, 2.216, -13.475], [-3.07, 6.23, -13.463], [0.787, 4.881, -13.475], [3.087, 5.33, -12.928], [-3.856, 4.065, -12.921], [-0.693, 6.641, -12.918], [-0.043, 2.622, -12.921], [-1.531, 4.443, -12.798], [-0.734, 0.376, -12.626], [2.246, 3.125, -12.626], [-4.555, 1.827, -12.621], [-0.042, 1.729, -10.442], [-4.636, 4.506, -10.438], [0.066, 7.093, -10.44], [-1.535, 4.443, -10.432], [1.588, 4.358, -10.392], [4.669, 4.527, -10.393], [-3.174, 1.78, -10.394], [-6.152, 3.555, -9.819], [0.005, 3.526, -9.797], [-3.102, 3.568, -9.798], [-1.512, 6.236, -9.795], [-1.599, 0.941, -9.728], [3.154, 3.584, -9.727], [1.528, 6.14, -9.724], [-6.152, 3.554, -7.905], [0.004, 3.544, -7.889], [-3.085, 3.558, -7.89], [-1.528, 6.226, -7.888], [-1.562, 0.911, -7.85], [3.109, 3.567, -7.849], [1.535, 6.187, -7.848], [1.552, 2.666, -7.266], [-0.004, 0.012, -7.266], [-4.619, 2.656, -7.266], [-0.008, 5.319, -7.246], [-1.543, 2.68, -7.247], [-3.06, 5.328, -7.247], [3.078, 5.331, -7.216], [-4.617, 2.664, -5.36], [-3.07, 5.328, -5.352], [-1.539, 2.671, -5.352], [-0.003, 5.325, -5.351], [0.001, 0.004, -5.36], [1.542, 2.664, -5.361], [3.078, 5.33, -5.337], [-6.152, 3.553, -4.728], [3.08, 3.55, -4.722], [-3.079, 3.552, -4.723], [-1.537, 6.221, -4.723], [-1.536, 0.892, -4.721], [0.003, 3.551, -4.723], [1.536, 6.218, -4.721], [-6.153, 3.553, -2.831], [3.077, 3.553, -2.831], [-3.077, 3.553, -2.831], [-1.538, 6.217, -2.831], [-1.538, 0.888, -2.831], [0.0, 3.553, -2.831], [1.538, 6.217, -2.831], [0.0, 1.776, -2.204], [1.538, 4.441, -2.204], [-4.615, 4.441, -2.204], [4.615, 4.441, -2.204], [-3.077, 1.776, -2.204], [-1.538, 4.441, -2.204], [0.0, 7.105, -2.204], [0.0, 1.776, -0.317], [1.538, 4.441, -0.317], [-4.615, 4.441, -0.317], [4.615, 4.441, -0.317], [-3.077, 1.776, -0.317], [-1.538, 4.441, -0.317], [0.0, 7.105, -0.317], [-4.615, 2.664, 0.307], [-3.077, 5.329, 0.307], [-1.538, 2.664, 0.307], [0.0, 5.329, 0.307], [0.0, 0.0, 0.307], [1.538, 2.664, 0.307], [3.077, 5.329, 0.307], [-4.615, 2.664, 2.2], [-3.077, 5.329, 2.2], [-1.538, 2.664, 2.2], [0.0, 5.329, 2.2], [0.0, 0.0, 2.2], [1.538, 2.664, 2.2], [3.077, 5.329, 2.2], [0.0, 1.776, 2.831], [1.538, 4.441, 2.831], [-4.615, 4.441, 2.831], [4.615, 4.441, 2.831], [-3.077, 1.776, 2.831], [-1.538, 4.441, 2.831], [0.0, 7.105, 2.831], [-0.003, 1.773, 4.721], [1.537, 4.441, 4.724], [-4.618, 4.442, 4.722], [4.61, 4.437, 4.723], [-3.08, 1.777, 4.721], [-1.539, 4.439, 4.724], [-0.003, 7.106, 4.719], [-6.156, 3.551, 5.343], [3.07, 3.551, 5.356], [-3.081, 3.554, 5.346], [-1.54, 6.216, 5.344], [-1.544, 0.884, 5.342], [0.002, 3.548, 5.347], [1.534, 6.221, 5.344], [-6.159, 3.552, 7.23], [1.533, 6.222, 7.234], [-1.541, 6.216, 7.233], [-1.556, 0.887, 7.231], [-3.08, 3.56, 7.238], [0.002, 3.535, 7.24], [3.066, 3.549, 7.257], [-1.546, 2.659, 7.838], [0.003, 5.324, 7.848], [-0.004, 0.003, 7.848], [-3.073, 5.338, 7.862], [3.052, 5.335, 7.868], [-4.629, 2.672, 7.868], [1.534, 2.637, 7.887], [0.004, 5.268, 9.723], [-1.549, 2.645, 9.734], [-0.06, 0.027, 9.727], [-4.585, 2.705, 9.761], [-3.085, 5.342, 9.769], [3.042, 5.322, 9.778], [1.534, 2.631, 9.814], [-3.057, 3.571, 10.339], [-0.013, 3.528, 10.337], [-1.57, 0.872, 10.355], [3.056, 3.546, 10.363], [-1.496, 6.238, 10.366], [1.481, 6.271, 10.453], [-6.186, 3.484, 10.53], [-0.04, 7.051, 11.279], [-2.896, 3.344, 11.991], [-0.07, 3.461, 11.998], [-1.937, 6.145, 12.02], [3.176, 3.73, 12.055], [-1.687, 0.808, 12.069], [2.045, 6.238, 12.148], [-6.441, 3.836, 12.327], [-2.456, 2.055, 13.647], [0.84, 4.754, 13.664], [-0.704, 6.639, 13.684], [-3.143, 6.076, 13.693], [3.061, 5.176, 13.709], [-1.528, 4.307, 13.898], [-0.021, 2.425, 13.778], [-3.934, 3.807, 13.842], [2.262, 2.885, 14.198], [-0.787, 0.303, 14.277], [-4.664, 1.624, 14.382], [-3.122, 2.951, 15.65], [0.731, 1.619, 15.644], [-0.045, 5.596, 15.573], [3.819, 4.257, 15.609], [-1.202, 2.304, 15.605], [-5.044, 3.62, 15.664], [1.879, 4.911, 15.626], [-1.963, 6.272, 15.589], [-2.72, 0.957, 15.64], [-6.583, 2.284, 15.653], [0.352, 3.614, 15.587], [-3.486, 4.943, 15.61], [-4.647, 1.613, 17.016], [-0.814, 0.287, 16.978], [-1.577, 4.279, 16.907], [2.256, 2.95, 16.966], [-2.342, 2.065, 17.434], [-6.196, 3.396, 17.447], [0.722, 4.713, 17.424], [-3.108, 6.049, 17.421], [-0.805, 6.503, 17.833], [3.045, 5.164, 17.841], [-3.888, 3.838, 17.864], [-0.038, 2.498, 17.836], [-5.423, 2.502, 19.263], [-1.574, 1.169, 19.25], [-2.343, 5.171, 19.247], [1.503, 3.832, 19.236], [-3.505, 1.838, 19.245], [0.339, 0.507, 19.251], [-0.421, 4.499, 19.246], [3.418, 3.168, 19.227], [1.116, 5.838, 19.229], [4.962, 4.501, 19.243], [-1.953, 3.166, 19.255], [1.883, 1.84, 19.256], [-0.801, 6.498, 20.582], [3.044, 5.163, 20.68], [-3.898, 3.835, 20.602], [-0.027, 2.503, 20.617], [-4.662, 1.611, 21.043], [-0.797, 0.277, 21.039], [-1.574, 4.286, 21.035], [2.266, 2.948, 21.016], [-3.101, 6.048, 21.468], [0.725, 4.725, 21.479], [-6.19, 3.389, 21.483], [-2.339, 2.066, 21.442]]}}], "run_times": ["structure search with the learned potential PET-MAD (217 atoms): 925 s on 16 vCPUs (Intel Xeon).", "r²SCAN relaxation in our DFT code (217 atoms): 140 s on 16 vCPUs (Intel Xeon).", "r²SCAN single point in our DFT code (217 atoms): 588 s on 16 vCPUs (AMD EPYC)."]}